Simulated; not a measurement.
{"formula": "Bi2Te2S", "space_group": "R-3m", "property": "orbital make-up of the electronic states", "method": {"name": "r²SCAN+rVV10, with Löwdin's projections of the states", "program": "our DFT code", "known_error": "In our tests on 61 crystals, our DFT code and VASP agreed within 0.05 eV on a centre and 1 point on a share nine times in ten, but another choice of orbitals often changes a share by 10 to 60% of itself, and typically moves a centre by 0.1 eV, or by 0.3 for an early metal's d and 0.7 for a metal's p."}, "notes": ["Our DFT code projects the states on free atoms' orbitals, made orthogonal by Löwdin's method, and our own script averages over energy, so counts and shares are approximate.", "A shell's centre is the mean energy of the middle 80% of its filled states, over all its element's atoms, and its marks are the means around their 10% and 90% points. Its count includes its share of the bonds, so a formally empty shell has one too.", "Energies are from the valence-band top, and states are counted down to −17 eV. A shell may have gaps between its marks, so its centre is a mean and needn't be a level. Weight in a distant band can pull a mark far out, and the centre too.", "The shares of the highest filled and the lowest empty state are means over any states that are degenerate with them. Those within 0.3 eV can differ, since a flatter band nearby can outweigh that state.", "The rest of the states lies in shells that aren't named, such as most elements' outer s, or in no orbital, as between the atoms.", "These states are calculated without spin–orbit coupling, which would split Bi 6p and Te 5p, and could mix or swap the make-up of the band edges.", "The remaining notes are on the crystal's structure and ground state.", "The ground state's two gaps alone don't show whether spin–orbit coupling has inverted the bands.", "Without spin–orbit coupling, the gap in r²SCAN+rVV10 of a compound of Pb, Bi or Po can be far wider than the real one, as it is in PbTe and Bi₂Te₃.", "With spin–orbit coupling a gap in r²SCAN+rVV10 is usually too narrow, unless the bands are inverted, so it needn't be nearer the real one than the gap without."], "caution": "The crystal's structure or ground state is in some doubt; see the notes after the results.", "structure": {"cell": {"a": 4.256, "c": 30.54}, "sites": [["Bi", "6c", 0, 0, 0.3901], ["Te", "6c", 0, 0, 0.2185], ["S", "3a", 0, 0, 0]], "relaxed_in": "r²SCAN+rVV10", "starting_structure": "a measured one from the Crystallography Open Database"}, "values": {"filled_shells": {"Bi 6s": {"electrons_per_atom": 2.0, "centre_eV": -10.61, "lower_mark_eV": -13.1, "upper_mark_eV": -4.4}, "Bi 6p": {"electrons_per_atom": 2.5, "centre_eV": null, "lower_mark_eV": null, "upper_mark_eV": -1.5}, "Te 5s": {"electrons_per_atom": 1.9, "centre_eV": -10.65, "lower_mark_eV": -12.3, "upper_mark_eV": -7.5}, "Te 5p": {"electrons_per_atom": 4.3, "centre_eV": -2.18, "lower_mark_eV": -4.8, "upper_mark_eV": -0.8}, "S 3p": {"electrons_per_atom": 4.7, "centre_eV": -2.73, "lower_mark_eV": -5.2, "upper_mark_eV": -0.9}}, "shares_within_0.3_eV_of_the_valence_band_top_percent": {"Te 5p": 63, "S 3p": 11, "Bi 6p": 11, "Bi 6s": 10, "Te 5s": 2, "the rest": 3}, "shares_within_0.3_eV_of_the_conduction_band_bottom_percent": {"Bi 6p": 55, "Te 5p": 22, "Te 5s": 9, "Bi 6s": 4, "S 3p": 1, "the rest": 10}, "shares_of_the_highest_filled_state_percent": {"Te 5p": 71, "Bi 6s": 13, "S 3p": 8, "Bi 6p": 4, "Te 5s": 1, "the rest": 3}, "shares_of_the_lowest_empty_state_percent": {"Bi 6p": 63, "Te 5s": 11, "Te 5p": 10, "Bi 6s": 3, "the rest": 12}}, "ground_state": {"method": "r²SCAN+rVV10", "program": "our DFT code", "energy_above_hull_meV_per_atom": 0, "magnetic_order": "none"}, "notes_on_the_results": {"notes": ["Part of Bi 6p lies far down, among the s bands, which pull its lower mark down to −10.0 eV, and can pull its centre too, which comes out at −3.75 eV, so neither is given as a value.", "The remaining notes are on the crystal's structure and ground state.", "Learned potentials relaxed some other structures of this formula and put them higher, and DFT didn't calculate them, so one may still be lower."]}, "run_times": {"this_property": ["Our DFT code, r²SCAN+rVV10 single point with density of states (5 atoms, 8×8×8 k-mesh, 15×15×15 k-mesh for the density of states): 24 s on 16 vCPUs (AMD EPYC)."]}}